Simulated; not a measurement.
{"formula": "UIr3B2", "space_group": "P6/mmm", "property": "relaxed structure and formation energy", "method": {"name": "r²SCAN", "program": "dft", "known_error": "On compounds of Pa to Cm in our tests, with or without rVV10, it missed over 50 measured formation enthalpies by 0.07 to 0.08 eV per atom and 147 volumes by 2.2% on average. Its competing phases and elements may have used any of our builds."}, "notes": ["A learned potential took the relaxation's first steps, and DFT finished it. No distortion of lower symmetry was looked for, except any that an order of spins or orbitals brings, so the crystal may be unstable against one.", "In our tests the cohesive energies of 22 transition metals missed by 0.4 eV per atom on average, and a compound carries its elements' errors in proportion.", "In our tests the cohesive energies of Th to Cm missed by up to 1 eV per atom.", "The states at the Fermi level are averaged over about 0.1 eV.", "Our list of phases has no other structure of this formula, so none was compared.", "A partly filled 5f shell has several states in r²SCAN, and a calculation can end in one that is up to 0.1 eV per atom above the lowest, with another gap and another ranking of the magnetic orders. In our tests, r²SCAN's volumes for metals with moments on uranium ran from 4% too small to 7% too large.", "The moments on uranium are the spins alone, without the orbital moment, which opposes the spin and is usually as large or larger. The real moments on uranium, and their order, may be quite different, and in many such metals they vanish.", "Uranium has no stable isotope, so this crystal is radioactive.", "DFT can miss strong correlation in the 5f bands of uranium, so the real states at the Fermi level may be quite different.", "r²SCAN can give a metal moments that are too large, or that the real one lacks, and can choose the wrong order."], "caution": "Some of these results are doubtful; see the notes after them.", "values": {"formation_energy_eV_per_atom": -0.614, "energy_above_hull_meV_per_atom": 0, "cohesive_energy_eV_per_atom": 7.15, "band_gap_eV": 0.0, "states_at_fermi_level_per_eV_per_atom": 0.37, "unenhanced_sommerfeld_coefficient_mJ_per_K2_per_mol_of_atoms": 0.88, "density_g_per_cm3": 17.1, "volume_Å3_per_atom": 13.53, "magnetic_order": "antiferromagnetic", "kind_of_order_is_decided_in_this_method": false, "net_moment_μB_per_formula_unit": 0.0, "formation_energy_with_spin_orbit_eV_per_atom": -0.612, "band_gap_with_spin_orbit_eV": 0.0, "states_at_fermi_level_with_spin_orbit_per_eV_per_atom": 0.44, "dimensions_of_bonding": 3, "is_polar": false, "nearest_neighbours_Å": {"Ir–B": 2.24, "U–B": 3.13}, "neighbours": {"U": "6 B at 3.13 Å, 12 Ir at 3.14 Å and 2 U at 3.19 Å", "Ir": "4 B at 2.24 Å, 4 Ir at 2.71 Å and 4 U at 3.14 Å", "B": "6 Ir at 2.24 Å and 3 U at 3.13 Å [BIr₆U₃ tricapped trigonal prism]"}, "lowest_mixture_of_other_formulas": [{"formula": "U2Ir5B4", "space_group": "Fmmm", "share_of_atoms": 0.489, "formation_energy_eV_per_atom": -0.621, "structure_is_from": "Alexandria"}, {"formula": "U2Ir9B6", "space_group": "P6/mmm", "share_of_atoms": 0.378, "formation_energy_eV_per_atom": -0.539, "structure_is_by_analogy": true}, {"formula": "U3Ir7B2", "space_group": "P6_3/mmc", "share_of_atoms": 0.133, "formation_energy_eV_per_atom": -0.687, "structure_is_by_analogy": true}], "energy_above_that_mixture_meV_per_atom": -16}, "measured": ["Measured at an unlisted temperature: a = 5.369 Å and c = 3.181 Å (Ku et al., Solid State Communications, 1980; COD 1510726). The relaxed volume is 2.2% larger.", "Measured on UIr3B2 (phase not stated): Sommerfeld coefficient 10.7 mJ/(K²·mol of atoms) (low-temperature specific heat).", "Measured on UIr3B2 (phase not stated): band gap 0 eV (a metal, no gap).", "Measured: volume 13.24 Å³/atom (diffraction)."], "structure": {"cell": {"a": 5.418, "c": 3.194}, "sites": [["U", "1a", 0, 0, 0], ["Ir", "3g", 0.5, 0, 0.5], ["B", "2c", "1/3", "2/3", 0]], "relaxed_in": "r²SCAN", "before_relaxation": {"source": "a measured one from the Crystallography Open Database", "space_group": "P6/mmm", "cell": {"a": 5.369, "c": 3.181}, "sites": [["U", "1a", 0, 0, 0], ["Ir", "3g", 0.5, 0, 0.5], ["B", "2c", "1/3", "2/3", 0]]}}, "notes_on_the_results": {"notes": ["The values with spin–orbit coupling rest on a further run, with no atom moved and the spins started along c. All the others leave it out. With Pa to Cm we haven't tested the coupling's effect on the formation energy, which can differ much between functionals. The coupling's change in the states at the Fermi level is only rough, above all near a band's edge, since its tetrahedra aren't corrected for the bands' curvature.", "The hull is built from a list of measured and predicted phases of these elements, in the same method. Most of those were relaxed by a learned potential and then loosely by DFT, which in a few left the potential's cell as it was. Where a further search of such a phase's structure and magnetic order ended lower and lowers the hull, that result counts.", "The formation energy is relative to α-U, fcc Ir and α-rhombohedral B.", "The relaxed crystal is itself among the listed phases, one from the Materials Project, and the Materials Project or the COD lists a sample in its space group.", "The magnetic order is undecided, since the lowest states are too close to rank with confidence."]}, "run_times": {"relaxation_and_ground_state": ["r²SCAN single point, 6 runs: from 7 s (6 atoms, 768 k-points, light settings) to 52 s (6 atoms, 1,600 k-points, spin-polarised) on 4 vCPUs (AMD EPYC), summing to 2.6 min.", "r²SCAN single point, 6 runs (spin-polarised): from 12 s (12 atoms, 384 k-points, light settings) to 53 s (24 atoms, 192 k-points, light settings) on 16 vCPUs (AMD EPYC), summing to 2.4 min.", "r²SCAN relaxation (6 atoms, 588 k-points, spin-polarised, 5 steps): 64 s on 4 vCPUs (AMD EPYC).", "r²SCAN relaxation (12 atoms, 240 k-points, spin-polarised, 4 steps): 31 s on 16 vCPUs (AMD EPYC).", "r²SCAN single point with band energies (12 atoms, 800 k-points, bands at 255 k-points, spin-polarised): 57 s on 16 vCPUs (Intel Xeon).", "r²SCAN single point with density of states (12 atoms, 150 k-points, 1,200-point k-mesh for the density of states, spin-polarised): 18 s on 16 vCPUs (AMD EPYC).", "r²SCAN+SOC single point with density of states (12 atoms, 150 k-points, 1,200-point k-mesh for the density of states): 3.5 min on 16 vCPUs (AMD EPYC).", "Together these used 2.3 vCPU-hours."]}}